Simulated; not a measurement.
{"formula": "CaAl2Si2O8", "space_group": "P2_1", "property": "Seebeck coefficient against doping and temperature", "of": {"carriers": "electrons"}, "method": {"name": "Boltzmann equation at a constant relaxation time, on HSE06's bands with spin–orbit coupling, as our own script fitted them to its levels and r²SCAN's", "program": "The DFT code and BoltzTraP2 26.3.1", "known_error": "In our only tests with gaps over 1 eV in r²SCAN, on three oxides and TiCoSb, whose gaps reach 2.2 eV, it fell short of all 14 measured coefficients, typically by a third. Our checks add no k-points between the lines that a note describes, so a value can occasionally be off by several times what they show, above all where many bands cross near an edge, as in a supercell."}, "notes": ["Each mass is that of one parabolic band with as many electrons and the same conductivity or Seebeck coefficient.", "The values without an axis are for grains of all orientations side by side. In so low a symmetry the axes are the conductivity's principal ones, which are found anew at each doping and temperature.", "While one sign of carrier conducts, the coefficient depends on how the relaxation time changes with energy, and not on its length. The second set of values has scattering in proportion to the density of states, which in doped crystals missed measurements by more, nearly always falling short, and sometimes had the wrong sign.", "The highest power factor is sought among the dopings of 10¹⁷ to 10²¹ per cm³ that give the coefficient the carriers' own sign, and leave the Fermi level within 0.5 eV of the gap.", "Doping only moves the Fermi level in the static crystal's bands, which is crude at 10²¹ per cm³. Phonon drag and polarons are left out, and whether the crystal can be so doped or so heated isn't calculated.", "The remaining notes are on the crystal's structure and ground state.", "The gap in r²SCAN is typically 20 to 30% too narrow, by our tests."], "caution": "Some of these results are doubtful; see the notes after them.", "values": {"net_doping_per_cm3": [1e+18, 1e+19, 1e+20, 1e+21], "seebeck_coefficient_microvolt_per_K": {"300 K": [-404, -213, -68, null], "600 K": [-494, -299, -124, null], "900 K": [-548, -351, -166, null]}, "seebeck_coefficient_with_scattering_by_density_of_states_microvolt_per_K": {"300 K": [-360, -173, -45, null], "600 K": [-448, -254, -88, null], "900 K": [-499, -303, -124, null]}, "seebeck_coefficient_by_axis_microvolt_per_K": {"best conducting": {"300 K": [-404, -214, -69, null], "600 K": [-494, -299, -125, null], "900 K": [-548, -351, -167, null]}, "second": {"300 K": [-404, -213, -68, null], "600 K": [-494, -298, -124, null], "900 K": [-547, -350, -166, null]}, "third": {"300 K": [-404, -213, -68, null], "600 K": [-494, -298, -124, null], "900 K": [-547, -350, -166, null]}}, "conductivity_over_relaxation_time_1e18_per_ohm_m_s": {"300 K": [0.056, 0.55, 5.4, null], "600 K": [0.054, 0.54, 5.3, null], "900 K": [0.053, 0.53, 5.2, null]}, "conductivity_over_relaxation_time_by_axis_1e18_per_ohm_m_s": {"best conducting": {"300 K": [0.056, 0.56, 5.5, null], "600 K": [0.055, 0.55, 5.4, null], "900 K": [0.054, 0.54, 5.3, null]}, "second": {"300 K": [0.055, 0.55, 5.4, null], "600 K": [0.054, 0.54, 5.3, null], "900 K": [0.053, 0.53, 5.2, null]}, "third": {"300 K": [0.055, 0.55, 5.3, null], "600 K": [0.054, 0.54, 5.2, null], "900 K": [0.052, 0.52, 5.1, null]}}, "fermi_level_above_the_conduction_band_bottom_eV": {"300 K": [-0.06, 0.01, 0.15, null], "600 K": [-0.17, -0.04, 0.14, null], "900 K": [-0.3, -0.12, 0.11, null]}, "conductivity_mass_in_electron_masses": {"300 K": [0.51, 0.51, 0.53, null], "600 K": [0.52, 0.52, 0.53, null], "900 K": [0.53, 0.53, 0.54, null]}, "seebeck_mass_in_electron_masses": {"300 K": [0.5, 0.5, 0.51, null], "600 K": [0.5, 0.5, 0.51, null], "900 K": [0.51, 0.51, 0.51, null]}, "highest_power_factor_over_relaxation_time_1e10_W_per_m_K2_s": {"300 K": 2.9, "600 K": 8.2, "900 K": 15}, "doping_at_that_power_factor_per_cm3": {"300 K": 3e+19, "600 K": 9e+19, "900 K": 2e+20}, "seebeck_coefficient_at_that_power_factor_microvolt_per_K": {"300 K": -130, "600 K": -132, "900 K": -135}, "gap_of_these_bands_eV": 6.63}, "structure": {"cell": {"a": 4.85, "b": 8.586, "c": 8.233, "beta": 90.25}, "sites": [["Ca", "2a", 0.1368, 0, 0.2501], ["Al", "2a", 0.1006, 0.6681, 0.4356], ["Al", "2a", 0.3988, 0.3711, 0.0708], ["Si", "2a", 0.0949, 0.6824, 0.0486], ["Si", "2a", 0.3894, 0.3587, 0.4494], ["O", "2a", 0.0023, 0.1725, 0.7655], ["O", "2a", 0.1728, 0.2106, 0.0681], ["O", "2a", 0.1895, 0.2054, 0.442], ["O", "2a", 0.2186, 0.5003, 0.5379], ["O", "2a", 0.2318, 0.5263, 0.9701], ["O", "2a", 0.3046, 0.8309, 0.0418], ["O", "2a", 0.339, 0.8228, 0.4405], ["O", "2a", 0.4758, 0.411, 0.2704]], "relaxed_in": "r²SCAN", "starting_structure": "a calculated one from the Open Quantum Materials Database"}, "ground_state": {"method": "r²SCAN", "program": "dft", "energy_above_hull_meV_per_atom": 4, "magnetic_order": "none"}, "notes_on_the_results": {"notes": ["The bands are r²SCAN's, corrected by a fit to HSE06's own levels at 37 k-points. Near the edges the fit misses a point that is left out of it by about 1 meV, on average.", "The bands have a gap of 6.63 eV, against a gap of 5.48 eV in r²SCAN with spin–orbit coupling.", "Within 0.3 eV of their bottom, the conduction bands have minima at Γ (one valley).", "The sums count the calculated bands' states within 1.2 eV of the band edges, with BoltzTraP2's limit on the Fermi function's argument (fd._FD_XMAX) set to 60. For the second set, our script finds the mean squared velocity at each energy in bins of 0.005 meV, on up to eight randomly shifted k-meshes.", "BoltzTraP2 interpolated the bands from 381 k-points that symmetry leaves distinct, and misses further points near the edges by about 1 meV. The crystal's lattice planes lie up to 8.6 Å apart, so each k-point near a band edge was put on a line of 16 across the zone, at right angles to those planes. As a check, the sums were repeated with lines of half as many, and with a Fourier series that is smoother from one line to the next, each time with other random shifts. That changes the given tables of Seebeck coefficients and conductivities by 4% or less, with a coefficient's size taken as at least 86 μV/K and at most 500.", "A null Seebeck coefficient at one doping is where the Fermi level would lie over 0.5 eV beyond the gap, which wasn't calculated."]}, "run_times": {"this_property": ["r²SCAN+SOC single point with band energies, 4 runs (26 atoms, 36 k-points): from 37 s (bands at 7 k-points) to 2.7 min (bands at 65 k-points) on 16 vCPUs (Intel Xeon), summing to 5.6 min.", "Gaussian-process model of a hybrid's correction to the bands, 3 runs: 1 to 2 s each on 4 vCPUs (AMD EPYC), summing to 5 s.", "HSE06+SOC single point with band energies, 2 runs (26 atoms, 12 k-points, light settings): 7.2 min (bands at 12 k-points) and 9.2 min (bands at 18 k-points) on 16 vCPUs (Intel Xeon).", "r²SCAN+SOC single point with band energies, 3 runs (26 atoms, 36 k-points): from 3.6 min to 4.3 min (both of those: bands at 92 k-points) on 16 vCPUs (Intel Xeon), summing to 12 min.", "BoltzTraP2, band interpolation and Boltzmann transport, 3 runs (26 atoms, 32 bands): from 61 s (381 irreducible k-points) to 62 s (237 irreducible k-points) on 4 vCPUs (AMD EPYC), summing to 3.1 min.", "BoltzTraP2, band interpolation and search for valleys (26 atoms, 32 bands, 110 irreducible k-points): 6 s on 4 vCPUs (AMD EPYC).", "Together these used 9.2 vCPU-hours."]}}